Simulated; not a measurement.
{"formula": "Ti4GeSe8", "space_group": "R-3m", "property": "electric field gradients and quadrupole couplings", "method": {"name": "r²SCAN", "program": "dft", "known_error": "In our tests on 74 crystals, none a known magnet or with a U, 83 quadrupole couplings lay typically 10% from the measured ones, but small ones can be far off, and in four salts with nearly degenerate d orbitals Fe's Mössbauer splittings were mostly 1.6 to 3 times too large."}, "notes": ["The gradients are for atoms at rest. Vzz is the tensor's principal value of largest size. A coupling is the size of eQVzz/h, for the isotope's tabulated quadrupole moment Q (Stone, IAEA, INDC(NDS)-0833, 2021). A site's number counts its element's sites in the structure's order.", "The gradients are those of the magnetic state, whose order, uneven filling of the orbitals or slight distortion can give a site a gradient or an asymmetry that the structure's symmetry forbids. Where it makes a site's atoms differ, the largest is given. An NQR line leaves out the hyperfine field of that order, which would split it.", "The remaining notes are on the crystal's structure and ground state.", "Without a U, r²SCAN can turn an insulating sulfide or selenide with moments into a metal, as r²SCAN did GaV₄S₈ in our tests, though most such metals had no gap in HSE06 either.", "r²SCAN can give a metal moments that are too large, or that the real one lacks, and can choose the wrong order."], "caution": "Some of these results are doubtful; see the notes after them.", "structure": {"cell": {"a": 7.207, "c": 19.749}, "sites": [["Ti", "3a", 0, 0, 0], ["Ti", "9e", 0.5, 0, 0], ["Ge", "3b", 0, 0, 0.5], ["Se", "6c", 0, 0, 0.2576], ["Se", "18h", 0.1663, 0.8337, 0.078]], "relaxed_in": "r²SCAN", "starting_structure": "a calculated one from the Alexandria database"}, "values": {"sites": {"Ti1": {"Vzz_1e21_V_per_m2": -2.28, "asymmetry": 0.0, "Vzz_axis": "along c", "isotope": "49Ti", "quadrupole_coupling_size_MHz": 13.6, "highest_NQR_line_MHz": 2.92}, "Ti2": {"Vzz_1e21_V_per_m2": -2.31, "asymmetry": 0.03, "Vzz_axis": "along c", "isotope": "49Ti", "quadrupole_coupling_size_MHz": 13.8, "highest_NQR_line_MHz": 2.96}, "Ge": {"Vzz_1e21_V_per_m2": -0.09, "asymmetry": 0.0, "isotope": "73Ge", "quadrupole_coupling_size_MHz": 0.425, "highest_NQR_line_MHz": 0.071}, "Se1": {"Vzz_1e21_V_per_m2": -3.65, "asymmetry": 0.0}, "Se2": {"Vzz_1e21_V_per_m2": 10.2, "asymmetry": 0.27}}}, "ground_state": {"method": "r²SCAN", "program": "dft", "energy_above_hull_meV_per_atom": 73, "magnetic_order": "ferromagnetic", "kind_of_order_is_decided_in_this_method": false}, "notes_on_the_results": {"notes": ["At Ge, Se1 and Se2, a coarser mesh of k-points may change the gradient by up to a quarter, or by 0.04 × 10²¹ V/m² where it is small.", "The remaining notes are on the crystal's structure and ground state.", "The magnetic order is undecided, since the lowest states are too close to rank with confidence."]}, "run_times": {"this_property": ["r²SCAN single point with electric field gradients, 2 runs (13 atoms, spin-polarised): 56 s (9×9×9 k-mesh) and 59 s (7×7×7 k-mesh) on 16 vCPUs (Intel Xeon)."]}}